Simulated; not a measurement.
{"formula": "C20H12N4NiS8", "space_group": "P-1", "property": "electric field gradients and quadrupole couplings", "method": {"name": "r²SCAN+rVV10", "program": "our DFT code", "known_error": "In our tests on 74 crystals, none a known magnet or with a U, 83 quadrupole couplings lay typically 10% from the measured ones, but small ones can be far off, and in four salts with nearly degenerate d orbitals Fe's Mössbauer splittings were mostly 1.6 to 3 times too large."}, "notes": ["The gradients are for atoms at rest. Vzz is the tensor's principal value of largest size. A coupling is the size of eQVzz/h, for the isotope's tabulated quadrupole moment Q (Stone, IAEA, INDC(NDS)-0833, 2021). A site's number counts its element's sites in the structure's order.", "The gradient at Ni is less sure than the known error says. In our repeats of gradients over 0.3 × 10²¹ V/m² that passed our other checks, our DFT code's and VASP's sizes differed by over a quarter at 17 of 48 sites of Ni and 12 of 44 of Ir, against 4% of all others.", "The gradients are those of the magnetic state, whose order, uneven filling of the orbitals or slight distortion can give a site a gradient or an asymmetry that the structure's symmetry forbids. Where it makes a site's atoms differ, the largest is given. An NQR line leaves out the hyperfine field of that order, which would split it.", "Our tests had no ²H, and no ¹⁴N in a molecule. Where water or a CH₃, NH₃ or NH₄ group turns, a measured coupling is an average, and can be far smaller.", "The remaining notes are on the crystal's structure and ground state.", "Without a U, r²SCAN+rVV10 can turn an insulating salt or complex with moments into a metal.", "r²SCAN+rVV10 can give a metal moments that are too large, or that the real one lacks, and can choose the wrong order."], "caution": "Some of these results are doubtful; see the notes after them.", "values": {"sites": {"Ni": {"Vzz_1e21_V_per_m2": -9.45, "asymmetry": 0.52, "isotope": "61Ni", "quadrupole_coupling_size_MHz": 37.0, "highest_NQR_line_MHz": 19.3}, "C1": {"Vzz_1e21_V_per_m2": 1.77, "asymmetry": 0.27}, "C2": {"Vzz_1e21_V_per_m2": -3.15, "asymmetry": 0.02}, "C3": {"Vzz_1e21_V_per_m2": -0.81, "asymmetry": 0.6}, "C4": {"Vzz_1e21_V_per_m2": -2.52, "asymmetry": 0.05}, "C5": {"Vzz_1e21_V_per_m2": 1.83, "asymmetry": 0.37}, "C6": {"Vzz_1e21_V_per_m2": -0.8, "asymmetry": 0.91}, "C7": {"Vzz_1e21_V_per_m2": -2.32, "asymmetry": 0.11}, "C8": {"Vzz_1e21_V_per_m2": 1.65, "asymmetry": 0.83}, "C9": {"Vzz_1e21_V_per_m2": -3.34, "asymmetry": 0.07}, "C10": {"Vzz_1e21_V_per_m2": 1.51, "asymmetry": 0.26}, "N1": {"Vzz_1e21_V_per_m2": -8.48, "asymmetry": 0.18, "Vzz_axis": "towards a neighbouring C", "isotope": "14N", "quadrupole_coupling_size_MHz": 4.19, "highest_NQR_line_MHz": 3.33}, "N2": {"Vzz_1e21_V_per_m2": -8.22, "asymmetry": 0.18, "Vzz_axis": "towards a neighbouring C", "isotope": "14N", "quadrupole_coupling_size_MHz": 4.06, "highest_NQR_line_MHz": 3.23}, "H1": {"Vzz_1e21_V_per_m2": 2.67, "asymmetry": 0.04, "isotope": "2H", "quadrupole_coupling_size_MHz": 0.184, "highest_NQR_line_MHz": 0.14}, "H2": {"Vzz_1e21_V_per_m2": 2.74, "asymmetry": 0.04, "isotope": "2H", "quadrupole_coupling_size_MHz": 0.19, "highest_NQR_line_MHz": 0.144}, "H3": {"Vzz_1e21_V_per_m2": 2.76, "asymmetry": 0.03, "isotope": "2H", "quadrupole_coupling_size_MHz": 0.191, "highest_NQR_line_MHz": 0.144}, "H4": {"Vzz_1e21_V_per_m2": 2.8, "asymmetry": 0.03, "isotope": "2H", "quadrupole_coupling_size_MHz": 0.193, "highest_NQR_line_MHz": 0.147}, "H5": {"Vzz_1e21_V_per_m2": 2.73, "asymmetry": 0.02, "isotope": "2H", "quadrupole_coupling_size_MHz": 0.189, "highest_NQR_line_MHz": 0.143}, "H6": {"Vzz_1e21_V_per_m2": 2.81, "asymmetry": 0.03, "isotope": "2H", "quadrupole_coupling_size_MHz": 0.194, "highest_NQR_line_MHz": 0.147}, "S1": {"Vzz_1e21_V_per_m2": 17.8, "asymmetry": 0.67, "isotope": "33S", "quadrupole_coupling_size_MHz": 29.9, "highest_NQR_line_MHz": 16.0}, "S2": {"Vzz_1e21_V_per_m2": 16.3, "asymmetry": 0.02, "isotope": "33S", "quadrupole_coupling_size_MHz": 27.3, "highest_NQR_line_MHz": 13.7}, "S3": {"Vzz_1e21_V_per_m2": 17.6, "asymmetry": 0.65, "isotope": "33S", "quadrupole_coupling_size_MHz": 29.5, "highest_NQR_line_MHz": 15.8}, "S4": {"Vzz_1e21_V_per_m2": 16.2, "asymmetry": 0.08, "isotope": "33S", "quadrupole_coupling_size_MHz": 27.2, "highest_NQR_line_MHz": 13.6}}}, "structure": {"cell": {"a": 5.805, "b": 7.655, "c": 13.15, "alpha": 104.99, "beta": 97.08, "gamma": 95.77}, "sites": [["Ni", "1a", 0, 0, 0], ["C", "2i", 0.0501, 0.5304, 0.0533], ["C", "2i", 0.1082, 0.1077, 0.3495], ["C", "2i", 0.1196, 0.0955, 0.2415], ["C", "2i", 0.1316, 0.5968, 0.2558], ["C", "2i", 0.149, 0.621, 0.3729], ["C", "2i", 0.3147, 0.1755, 0.2116], ["C", "2i", 0.3238, 0.6782, 0.2286], ["C", "2i", 0.3944, 0.7343, 0.4175], ["C", "2i", 0.5083, 0.2769, 0.2864], ["C", "2i", 0.5057, 0.7738, 0.3226], ["N", "2i", 0.1064, 0.12, 0.4391], ["N", "2i", 0.3302, 0.6375, 0.6545], ["H", "2i", 0.0098, 0.6924, 0.4061], ["H", "2i", 0.1314, 0.49, 0.3919], ["H", "2i", 0.3275, 0.2799, 0.684], ["H", "2i", 0.3773, 0.8612, 0.4752], ["H", "2i", 0.4578, 0.08, 0.6704], ["H", "2i", 0.5058, 0.6592, 0.458], ["S", "2i", 0.0908, 0.5161, 0.846], ["S", "2i", 0.1129, 0.0199, 0.854], ["S", "2i", 0.326, 0.657, 0.0954], ["S", "2i", 0.3277, 0.1552, 0.0795]], "relaxed_in": "r²SCAN+rVV10", "starting_structure": "a measured one from the Crystallography Open Database"}, "ground_state": {"method": "r²SCAN+rVV10", "program": "our DFT code", "energy_above_hull_meV_per_atom": 320, "magnetic_order": "antiferromagnetic"}, "notes_on_the_results": {"notes": ["By Löwdin's projections, N1's p orbital along the axis of Vzz holds 1.48 electrons, and the two across it 1.09 each on average; N2's p orbital along the axis of Vzz holds 1.49 electrons, and the two across it 1.10 each on average. These counts move charge from anions to cations, so they compare only between sites with like neighbours, and to about 0.03 electron. In our tests such counts followed large changes of a gradient, but not always those of about 10%.", "At Ni, C1, C2, C3, C4, C5, C6, C7, C8, C9, C10, H1, H2, H3, H4, H5, H6, S1, S2, S3 and S4, a coarser mesh of k-points may change the gradient by up to a quarter, or by 0.04 × 10²¹ V/m² where it is small.", "Where the asymmetry is near 1, Vzz's sign and axis say little.", "The remaining notes are on the crystal's structure and ground state.", "Its volume ends 6% smaller than in the measured structure from which it began. The calculation leaves out thermal and zero-point expansion."]}, "run_times": {"this_property": ["Our DFT code, r²SCAN+rVV10 single point with electric field gradients, 2 runs (90 atoms, spin-polarised): 3.0 min (60 k-points) and 7.9 min (108 k-points) on 16 vCPUs (AMD EPYC).", "Our DFT code, r²SCAN+rVV10 single point (90 atoms, 96 k-points, spin-polarised): 10 min on 16 vCPUs (AMD EPYC).", "Together these used 5.6 vCPU-hours."]}}